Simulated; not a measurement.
{"formula": "SnGeO4", "space_group": "Cmmm", "property": "relaxed structure and formation energy", "method": {"name": "r²SCAN", "program": "dft", "known_error": "On oxides and halides in our tests, it missed measured formation enthalpies by 0.07 eV per atom and volumes by 1% on average. Its competing phases and elements may have used one too. Put on one zero, their energies agreed within 0.13 meV per atom in nine of ten, but about one magnetic run in fifty ended in another state."}, "notes": ["A learned potential took the relaxation's first steps, and DFT finished it. No distortion of lower symmetry was looked for, except any that an order of spins or orbitals brings, so the crystal may be unstable against one.", "The values with spin–orbit coupling rest on a further run, with no atom moved. All the others leave it out.", "The hull is built from a list of measured and predicted phases of these elements, in the same method. Most of those were relaxed by a learned potential and then loosely by DFT, which in a few left the potential's cell as it was.", "A label such as O1 counts that element's sites, in the structure's order.", "The formation energy is relative to grey Sn, diamond Ge and O₂ molecules.", "Our list of phases has no other structure of this formula, so none was compared.", "The gap of an oxide of Zn, Cd, In or tetravalent Sn in r²SCAN is often half the real one."], "structure": {"cell": {"a": 6.428, "b": 6.544, "c": 3.043}, "sites": [["Sn", "2a", 0, 0, 0], ["Ge", "2c", 0.5, 0, 0.5], ["O", "4h", 0.2084, 0, 0.5], ["O", "4i", 0, 0.3166, 0]], "relaxed_in": "r²SCAN", "before_relaxation": {"source": "a calculated one from the Open Quantum Materials Database", "space_group": "P2/m", "cell": {"a": 4.524, "b": 3.06, "c": 4.66, "beta": 90.86}, "sites": [["Sn", "1a", 0, 0, 0], ["Ge", "1h", 0.5, 0.5, 0.5], ["O", "2m", 0.3006, 0, 0.6677], ["O", "2n", 0.225, 0.5, 0.1921]]}}, "values": {"formation_energy_eV_per_atom": -1.792, "energy_above_hull_meV_per_atom": 51, "cohesive_energy_eV_per_atom": 4.88, "band_gap_eV": 1.83, "gap_is_direct": true, "least_direct_gap_eV": 1.83, "density_g_per_cm3": 6.62, "volume_Å3_per_atom": 10.67, "magnetic_order": "none", "formation_energy_with_spin_orbit_eV_per_atom": -1.788, "band_gap_with_spin_orbit_eV": 1.84, "least_direct_gap_with_spin_orbit_eV": 1.84, "dimensions_of_bonding": 3, "is_polar": false, "nearest_neighbours_Å": {"Ge–O": 1.87, "Sn–O": 2.03}, "neighbours": {"Sn": "6 O (4 at 2.03 and 2 at 2.07 Å) [SnO₆ octahedron, angles 83 to 97°]", "Ge": "6 O (2 at 1.87 and 4 at 1.94 Å) [GeO₆ octahedron, angles 77 to 103°]", "O1": "1 Ge at 1.87 Å and 2 Sn at 2.03 Å", "O2": "2 Ge at 1.94 Å and 1 Sn at 2.07 Å"}, "shortest_distances_of_other_pairs_Å": {"Sn–Sn": 3.04, "Ge–Ge": 3.04, "Sn–Ge": 3.56}, "lowest_mixture_of_other_formulas": [{"formula": "GeO2", "space_group": "P4_2/mnm", "share_of_atoms": 0.5, "formation_energy_eV_per_atom": -1.818, "structure_is_from": "the Materials Project"}, {"formula": "SnO2", "space_group": "P4_2/mnm", "share_of_atoms": 0.5, "formation_energy_eV_per_atom": -1.869, "structure_is_from": "the Materials Project"}], "energy_above_that_mixture_meV_per_atom": 51}, "notes_on_the_results": {"notes": ["The crystal's relaxation began in space group P2/m with 6 atoms in the primitive cell, and ended within 0.03 Å of the higher symmetry of space group Cmmm.", "Through its 6 O, Sn shares edges with 2 Sn, and corners with 8 Ge. Through its 6 O, Ge shares edges with 2 Ge, and corners with 8 Sn.", "No moments survive from a start with parallel spins.", "The band gap is direct, at Γ."]}, "run_times": {"relaxation_and_ground_state": ["The learned potential PET-MAD, first guess at the structure, which DFT may not use (6 atoms): 11 s on 4 vCPUs (AMD EPYC).", "r²SCAN single point, 2 runs (6 atoms): 4 s (90 k-points) and 5 s (144 k-points, spin-polarised) on 4 vCPUs (AMD EPYC).", "r²SCAN relaxation (6 atoms, 144 k-points, 7 steps): 10 s on 4 vCPUs (AMD EPYC).", "r²SCAN relaxation (6 atoms, 560 k-points, 4 steps): 9 s on 16 vCPUs (AMD EPYC).", "r²SCAN single point with band energies, 2 runs (6 atoms, 128 k-points): 4 s (bands at 5 k-points) and 8 s (bands at 261 k-points) on 4 vCPUs (AMD EPYC).", "r²SCAN+SOC single point with band energies (6 atoms, 90 k-points, bands at 11 k-points): 10 s on 4 vCPUs (AMD EPYC).", "Together these used 5.9 vCPU-minutes."]}}